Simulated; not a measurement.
{"formula": "Cs2RhBr5", "space_group": "I4mm", "property": "band gap", "method": {"name": "HSE06, without phonons or spin–orbit coupling, but for the values that name the coupling", "program": "dft", "known_error": "In our tests on 13 compounds of Ru, Rh or Os without moments, to which it gave under 2.3 eV, HSE06's gap was always wider than the measured one, by 0.35 eV on average."}, "notes": ["HSE06's band edges were sought on its k-mesh, at points where the ground state's bands lie at or near their edges, and where its own levels pointed to a narrower gap. So a place that symmetry doesn't fix is usually taken from those bands, and is only rough.", "The change that spin–orbit coupling makes to the gap is from HSE06 made self-consistent with it.", "Coordinates of k are in the reciprocal axes of the conventional cell."], "values": {"band_gap_eV": 2.04, "gap_type": "indirect", "valence_top_at": "near k = (0.61, 0.39, 0)", "conduction_bottom_at": "zone-boundary point k = (0, 0, 1)", "least_direct_gap_eV": 2.07, "least_direct_gap_at": "zone-boundary point k = (0, 0, 1)", "band_gap_with_spin_orbit_eV": 1.92, "least_direct_gap_with_spin_orbit_eV": 1.96}, "structure": {"cell": {"a": 7.663, "c": 9.957}, "sites": [["Cs", "4b", 0, 0.5, 0], ["Rh", "2a", 0, 0, 0.2317], ["Br", "2a", 0, 0, 0.9929], ["Br", "8c", 0.2281, 0.2281, 0.2497]], "relaxed_in": "r²SCAN+rVV10", "starting_structure": "a calculated one from the Alexandria database"}, "ground_state": {"method": "r²SCAN+rVV10", "program": "dft", "energy_above_hull_meV_per_atom": 105, "band_gap_eV": 0.86, "magnetic_order": "none"}, "run_times": {"this_property": ["HSE06 single point with band energies, 2 runs (8 atoms, bands at 5 k-points): 13 s (75 k-points) and 20 s (3×3×3 k-mesh) on 16 vCPUs.", "r²SCAN+SOC single point with band energies (8 atoms, 75 k-points, with a search for the band edges over many further k-points): 11 s on 16 vCPUs (Intel Xeon).", "HSE06+SOC single point with band energies (8 atoms, 3×3×3 k-mesh, bands at 3 k-points): 2.4 min on 16 vCPUs (Intel Xeon).", "r²SCAN single point, 2 runs (8 atoms): 7 s (3×3×3 k-mesh) and 11 s (5×5×5 k-mesh) on 4 vCPUs (Intel Xeon).", "r²SCAN single point with band energies, 2 runs (8 atoms, 72 k-points): 10 s (bands at 15 k-points) and 22 s (bands at 58 k-points) on 4 vCPUs (Intel Xeon).", "Together these used 53 vCPU-minutes."]}}